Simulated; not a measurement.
{"formula": "BaAu2SnSe4", "space_group": "C222_1", "property": "dielectric response", "method": {"name": "r²SCAN perturbation theory for the field, and r²SCAN+rVV10 finite displacements for the vibrations, at 0 K", "program": "dft", "known_error": "In our tests against measurements, in r²SCAN, electronic permittivities over 5, in transition metals' compounds, were typically 16% too high (12 crystals), and static ones under 20 in those compounds were 13% off (10, mostly measured at room temperature)."}, "notes": ["In our tests on crystals that have gaps under 1.5 eV and no Pb or Bi, the electronic permittivity was up to 40% off.", "The indices and the reflectance, at normal incidence, hold well below the gap and above the vibrations, and the polarisability is by Clausius and Mossotti's relation. A single permittivity is a mean over directions, and the single index and the reflectance follow from the mean electronic permittivity. The principal indices are listed lowest first, and the birefringence is their spread.", "Tensors have x along a and y in the plane of a and b, and a Born tensor is that of the atom at its site's listed position, with a row for each direction of the field. An element's sites are numbered in the structure's order.", "The listed frequencies are harmonic, at Γ and transverse, with each degenerate set given once. Stability away from Γ wasn't calculated.", "The static permittivity is for a cell that keeps its shape, so it leaves out any part from a piezoelectric strain.", "The values leave out spin–orbit coupling."], "caution": "Some of these results are doubtful; see the notes after them.", "structure": {"cell": {"a": 6.977, "b": 11.392, "c": 11.334}, "sites": [["Ba", "4b", 0, 0.2214, 0.25], ["Au", "8c", 0.012, 0.0907, 0.5936], ["Sn", "4a", 0.4893, 0, 0], ["Se", "8c", 0.2081, 0.3185, 0.9999], ["Se", "8c", 0.2221, 0.4871, 0.3144]], "relaxed_in": "r²SCAN+rVV10", "starting_structure": "a guess, made by putting other elements into another crystal's structure, and relaxing or resizing it with learned potentials"}, "values": {"static_permittivity": 13.1, "electronic_permittivity": 8.11, "ionic_permittivity": 5.02, "refractive_index": 2.85, "principal_refractive_indices": [2.608, 2.833, 3.083], "birefringence": 0.475, "reflectance_below_the_gap": 0.231, "electronic_polarisability_Å3_per_formula_unit": 37.8, "static_permittivity_tensor": [[14.6, 0, 0], [0, 10.7, 0], [0, 0, 14.1]], "electronic_permittivity_tensor": [[9.51, 0, 0], [0, 6.8, 0], [0, 0, 8.02]], "born_charges_e": [{"site": "Ba", "mean": 2.9, "tensor": [[2.27, 0, 0.48], [0, 3.28, 0], [-0.09, 0, 3.17]]}, {"site": "Au", "mean": 0.33, "tensor": [[0.78, 0.35, -0.54], [0.25, 0.18, -0.17], [-0.42, -0.17, 0.04]]}, {"site": "Sn", "mean": 3.03, "tensor": [[3.89, 0, 0], [0, 2.5, -0.55], [0, -0.26, 2.7]]}, {"site": "Se1", "mean": -1.8, "tensor": [[-2.11, 0.52, 0.08], [-0.01, -1.63, 0.05], [0.18, 0.01, -1.65]]}, {"site": "Se2", "mean": -1.5, "tensor": [[-1.75, -0.26, 0], [-0.24, -1.43, 0.08], [-0.26, 0.4, -1.32]]}], "infrared_active_frequencies_cm-1": [23, 33, 41, 45, 49, 51, 51, 58, 61, 62, 66, 71, 73, 78, 79, 98, 104, 106, 111, 115, 125, 128, 175, 184, 185, 190, 217, 218, 222, 222, 224, 228, 229, 234], "permittivity_that_each_adds": [0.66, 0.66, 0.0, 0.05, 0.52, 0.4, 0.01, 0.0, 0.09, 0.0, 0.02, 0.0, 0.01, 0.07, 0.31, 0.1, 0.09, 0.09, 0.2, 0.06, 0.41, 0.45, 0.01, 0.01, 0.0, 0.03, 0.09, 0.44, 0.13, 0.01, 0.01, 0.06, 0.0, 0.01], "other_optical_frequencies_cm-1": [33, 46, 56, 71, 97, 101, 122, 173, 191, 222, 230], "highest_polar_longitudinal_frequency_cm-1": 236}, "ground_state": {"method": "r²SCAN+rVV10", "program": "dft", "energy_above_hull_meV_per_atom": 0, "magnetic_order": "none"}, "notes_on_the_results": {"notes": ["The least direct gap is only 0.98 eV in r²SCAN+rVV10, whose gaps are usually too narrow, so the electronic permittivity and the figures that grow with it may be too large. In our tests r²SCAN's ε∞ was 7% above measurement in GaAs, but 29% in Cu₂O, whose band edge has d states.", "Of the 5.02 that the ions add to the mean permittivity, 0.66 comes from the vibration at 33 cm⁻¹ (kinetic energy 53% Ba, 32% Se and 14% Au), 0.66 from that at 23 cm⁻¹ (61% Au and 29% Se) and 0.52 from that at 49 cm⁻¹ (51% Ba, 32% Au and 11% Se). The polar vibrations' mean frequency, weighted by what each adds and taken over inverse squares, is 45 cm⁻¹.", "The lowest optical vibration's kinetic energy is 61% Au and 29% Se, and the highest one's 55% Se and 43% Sn.", "The remaining notes are on the crystal's structure and ground state.", "Learned potentials relaxed some other structures of this formula and put them higher, and DFT didn't calculate them, so one may still be lower.", "At its size, the gap in r²SCAN+rVV10 is typically 20 to 40% too narrow, by our tests, and can be under half the real one."]}, "run_times": {"this_property": ["r²SCAN+rVV10 finite-difference Γ-point phonons with their ground state (16 atoms, 48 k-points): 6.8 min on 16 vCPUs (Intel Xeon).", "r²SCAN DFPT permittivity and Born charges with their ground state (16 atoms, 48 k-points, further k-points of its own for the field's response): 3.2 min on 16 vCPUs (Intel Xeon).", "Together these used 2.7 vCPU-hours."]}}